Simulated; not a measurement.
{"formula": "Ba3In2NpO9", "space_group": "P-3m1", "property": "Bader charges", "method": {"name": "r²SCAN+U (U = 1 eV on Np), with Bader's analysis of the density", "program": "our DFT code", "known_error": "In our tests on over 100 crystals, our DFT code's and VASP's mean charges of an element differed by 0.01 e in the median, and by about 0.3 e at most, in perchlorates, where our DFT code's match a calculation with all the electrons."}, "notes": ["Sites are numbered by element in the order of the structure's list, and are given only where an element's atoms differ by 0.05 e or more.", "A Bader charge is not an oxidation state: in a salt it's usually smaller, and in an alloy it also counts how the atoms share the space.", "Our own script averages the atoms' charges, and gives any maximum of the density on a bond between two like atoms of a non-metal or metalloid to those atoms.", "The values leave out spin–orbit coupling.", "The remaining notes are on the crystal's structure and ground state.", "The ground state's moments on neptunium are the spins alone, without the orbital moments that spin–orbit coupling brings. The real moments on neptunium, and their order, may be quite different, or they may vanish.", "With spin–orbit coupling a gap in r²SCAN+U is usually too narrow, so it needn't be nearer the real one than the gap without.", "r²SCAN+U can choose the wrong magnetic order, or give one to a crystal that really has none."], "values": {"mean_charges_e": {"Ba": 1.6, "In": 1.97, "Np": 2.77, "O": -1.28}, "charges_of_unlike_sites_e": {"O1": -1.38, "O2": -1.22}, "mean_basin_volumes_Å3": {"Ba": 23.2, "In": 11.1, "Np": 13.4, "O": 13.9}}, "structure": {"cell": {"a": 6.002, "c": 7.383}, "sites": [["Ba", "1a", 0, 0, 0], ["Ba", "2d", "1/3", "2/3", 0.3053], ["In", "2d", "1/3", "2/3", 0.8389], ["Np", "1b", 0, 0, 0.5], ["O", "3e", 0.5, 0, 0], ["O", "6i", 0.1621, 0.8379, 0.6611]], "relaxed_in": "r²SCAN+U (U = 1 eV on Np)", "starting_structure": "a calculated one from the Alexandria database"}, "ground_state": {"method": "r²SCAN+U", "program": "our DFT code", "energy_above_hull_meV_per_atom": 0, "magnetic_order": "antiferromagnetic"}, "run_times": {"this_property": ["Our DFT code, r²SCAN+U single point with Bader charges (30 atoms, 72 k-points, spin-polarised): 35 s on 16 vCPUs (AMD EPYC)."]}}